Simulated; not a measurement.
{"formula": "Cu2Mn3Ti(PO4)6", "space_group": "P1", "property": "magnetic ground state among collinear orders", "method": {"name": "r²SCAN+U (U = 3 eV on Cu, 1.7 eV on Mn and 1.4 eV on Ti)", "program": "dft", "known_error": "On oxides and halides with a U in our tests, it told rightly whether a magnet has a net moment or is an antiferromagnet in 158 of 184, missed measured ordered moments by 0.3 μB on average, and gave an order to 10 of 11 that really have none. Its competing phases and elements may have used any of our builds. Put on one zero, their energies agreed within 0.13 meV per atom in nine of ten, but about one magnetic run in fifty ended in another state."}, "notes": ["The moments are spins alone, and a site's is that within a sphere whose radius is about 0.4 of its atom's shortest bond.", "A label such as Cu2 counts that element's sites, in the structure's order.", "In our tests on ten oxides and oxychlorides of divalent Cu, the gap in r²SCAN with a U missed measured ones by 0.4 eV on average, and was from 1.0 too narrow to 0.4 too wide.", "Where Cu is beyond divalent, the gap and the moments can be false: r²SCAN with a U gave both to LaCuO₃, whose films are paramagnetic metals (Wang et al., arXiv:2504.07369, 2025).", "With a U, an order of the d orbitals can distort a crystal far more than it really does."], "caution": "Some of these results are doubtful; see the notes after them.", "values": {"magnetic_order": "ferrimagnetic", "kind_of_order_is_decided_in_this_method": true, "net_moment_μB_per_formula_unit": 5.0, "magnetisation_T": 0.14, "site_moments_μB": {"Cu2": 0.78, "Cu1": 0.75, "Mn1": 3.3, "Mn3": 2.55, "Mn2": -3.26, "O24": 0.04, "O2": 0.04, "O6": 0.04, "O10": 0.04, "O12": -0.04, "O7": 0.06}, "list_of_orders": [{"order": "the ground state's order (spins opposed in none of the Cu1–Mn3 pairs at 2.93 Å, all of the Cu2–Mn2 pairs at 2.96 Å, all of the Cu1–Mn2 pairs at 4.85 Å and all at 4.86 Å)", "energy_meV_per_magnetic_atom": -4.4}, {"order": "spins opposed in none of the Cu1–Mn3 pairs at 2.93 Å, all of the Cu2–Mn2 pairs at 2.96 Å, all of the Cu1–Mn2 pairs at 4.85 Å and none at 4.86 Å", "energy_meV_per_magnetic_atom": -3.0}, {"order": "spins opposed in all of the Cu1–Mn3 pairs at 2.93 Å, all of the Cu2–Mn2 pairs at 2.96 Å, all of the Cu1–Mn2 pairs at 4.85 Å and all at 4.86 Å", "energy_meV_per_magnetic_atom": -2.9}, {"order": "Cu opposed to Mn (spins opposed in all of the Cu1–Mn3 pairs at 2.93 Å, all of the Cu2–Mn2 pairs at 2.96 Å, all of the Cu1–Mn2 pairs at 4.85 Å and all at 4.86 Å)", "energy_meV_per_magnetic_atom": -2.2}, {"order": "parallel spins", "energy_meV_per_magnetic_atom": 0}]}, "structure": {"cell": {"a": 8.121, "b": 8.385, "c": 8.449, "alpha": 116.8, "beta": 92.35, "gamma": 118.28}, "sites": [["Cu", "1a", 0, 0, 0], ["Cu", "1a", 0.4878, 0.9851, 0.4873], ["Mn", "1a", 0.3538, 0.2823, 0.6405], ["Mn", "1a", 0.6262, 0.6942, 0.3324], ["Mn", "1a", 0.8464, 0.2738, 0.1322], ["Ti", "1a", 0.1303, 0.6976, 0.8383], ["P", "1a", 0.0268, 0.7679, 0.2333], ["P", "1a", 0.2448, 0.5073, 0.453], ["P", "1a", 0.4331, 0.1976, 0.9488], ["P", "1a", 0.556, 0.7832, 0.0257], ["P", "1a", 0.7276, 0.4583, 0.5082], ["P", "1a", 0.9481, 0.2029, 0.7444], ["O", "1a", 0.0198, 0.4369, 0.8194], ["O", "1a", 0.0487, 0.8119, 0.0703], ["O", "1a", 0.0896, 0.343, 0.2546], ["O", "1a", 0.1043, 0.1642, 0.6805], ["O", "1a", 0.175, 0.6204, 0.6036], ["O", "1a", 0.2252, 0.0047, 0.9148], ["O", "1a", 0.2257, 0.9131, 0.3874], ["O", "1a", 0.2972, 0.3772, 0.4954], ["O", "1a", 0.3878, 0.8002, 0.9647], ["O", "1a", 0.416, 0.6887, 0.4427], ["O", "1a", 0.4365, 0.1731, 0.7565], ["O", "1a", 0.4516, 0.3973, 0.0929], ["O", "1a", 0.5444, 0.5887, 0.8783], ["O", "1a", 0.547, 0.8047, 0.2155], ["O", "1a", 0.5571, 0.2777, 0.5212], ["O", "1a", 0.5934, 0.1648, 0.9994], ["O", "1a", 0.6707, 0.5838, 0.4643], ["O", "1a", 0.75, 0.0545, 0.5897], ["O", "1a", 0.7627, 0.9829, 0.0668], ["O", "1a", 0.798, 0.3413, 0.3588], ["O", "1a", 0.8785, 0.817, 0.3046], ["O", "1a", 0.8835, 0.6214, 0.7039], ["O", "1a", 0.93, 0.1659, 0.9111], ["O", "1a", 0.9504, 0.5312, 0.1497]], "relaxed_in": "r²SCAN+U (U = 3 eV on Cu, 1.7 eV on Mn and 1.4 eV on Ti)", "starting_structure": "a calculated one from the Materials Project"}, "ground_state": {"method": "r²SCAN+U", "program": "dft", "energy_above_hull_meV_per_atom": 48}, "notes_on_the_results": {"notes": ["By their coarse meshes of k-points, the list's energies can be several meV off.", "The crystal's relaxation began in space group R3 with 36 atoms in the primitive cell, and didn't keep that symmetry.", "Spins are parallel out to 2.93 Å, and opposed in all of the Cu2–Mn2 pairs at 2.96 Å and in none of the Cu2–Mn1 pairs at 2.98 Å.", "This is the lowest state found from 64 collinear starts. The list's distances and energies, per Cu or Mn atom, are from rougher runs with fewer k-points, on the structure relaxed from parallel spins. With the full k-points, and relaxed only where that promised a gain, this state lies 4.4 meV per Cu or Mn atom below parallel spins. Relaxing this order promised next to no gain, so its structure is the one to which the parallel start relaxed. The list leaves out further states, from −2.6 up.", "The electrons with a U may settle in several states, and this is the lowest that a search found in this cell. The orbitals with a U have less symmetry than the starting structure, and the atoms were free to follow. A run that starts from free atoms' orbitals, with high parallel spins, ends instead in a metal. That lies 16 meV per atom above the lowest state that a search of the orbitals finds, with both on a starting guess that a learned potential had relaxed and DFT hadn't."]}}